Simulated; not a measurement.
{"formula": "K4Mn3F12", "space_group": "I4_1/amd", "property": "refractive index and optical absorption", "method": {"name": "r²SCAN+U by independent particles, moved to HSE06's gap, without excitons, local fields, phonons or spin–orbit coupling", "program": "dft", "known_error": "We have no test on magnets, and in our tests on 54 other crystals with direct gaps over 1.2 eV, it missed the refractive index measured below the gap by 3% on average."}, "notes": ["In a magnet one shift for all transitions is crude, and those within an ion's own shell, which colour many such crystals, are missing.", "The onsets share the error of HSE06's gap. In our tests on 44 magnetic insulators of 3d metals, HSE06 missed the measured gap, mostly an edge of absorption, by 0.7 eV on average, and was usually too wide.", "Coordinates of k are in the reciprocal axes of the conventional cell.", "The remaining notes are on the crystal's structure and ground state.", "In our tests on five chlorides and bromides, the gap in r²SCAN with a U was up to 1.5 eV too narrow. We have tested no fluoride, whose gap may be several eV too narrow.", "r²SCAN+U can choose the wrong magnetic order, or give one to a crystal that really has none."], "values": {"refractive_index_at_long_wavelengths": 1.52, "electronic_permittivity": 2.31, "refractive_index_at_589_nm": 1.56, "refractive_index_at_589_nm_by_polarisation": {"across c": 1.49, "along c": 1.68}, "birefringence_at_long_wavelengths": 0.116, "birefringence_at_589_nm": 0.19, "abbe_number": 12, "onset_of_direct_absorption_at_1_per_μm_eV": 3.09, "onset_above_band_gap_eV": 0.16, "onset_of_direct_absorption_at_10_per_μm_eV": 3.27, "direct_absorption_at_589_nm_per_μm": 0, "efficiency_of_an_ideal_solar_cell_0.5_μm_thick_by_direct_absorption_percent": 2.5}, "structure": {"origin_choice": 2, "cell": {"a": 8.356, "c": 16.31}, "sites": [["K", "16f", 0.2756, 0, 0], ["Mn", "4a", 0, 0.75, 0.125], ["Mn", "8e", 0, 0.25, 0.1205], ["F", "8e", 0, 0.25, 0.0035], ["F", "8e", 0, 0.25, 0.2346], ["F", "16h", 0, 0.0025, 0.8789], ["F", "16h", 0, 0.0299, 0.6305]], "relaxed_in": "r²SCAN+U (U = 1.7 eV on Mn)", "starting_structure": "a measured one from the Crystallography Open Database"}, "ground_state": {"method": "r²SCAN+U", "program": "dft", "energy_above_hull_meV_per_atom": 0, "magnetic_order": "antiferromagnetic"}, "notes_on_the_results": {"notes": ["Every transition is moved up by 1.38 eV, which makes the least direct gap 3.01 eV, as in HSE06. The band gap in HSE06 is 2.93 eV, and without phonons nothing is absorbed between the two.", "The transition across r²SCAN+U's least direct gap, at the zone-boundary point k = (0.5, 0.5, 0.5), is forbidden or nearly so: its Kane energy 2|p|²/m is under 0.01 eV. The first transition at that point whose mean Kane energy is 1 eV or more lies 3.03 eV higher.", "Some polarisation reaches 1 per μm at 3.07 eV, and each has done so by 5.75 eV. But they don't all reach it at once until 6.11 eV. By axis, it is first reached at 5.75 eV across c and 3.07 eV along c.", "Up to 10 eV, the mean ε₂, smoothed by 0.1 eV, has 6 peaks, of which the lowest in energy and the most prominent are 2.0 at 3.3 eV, 0.58 at 4.1 eV, 1.2 at 8.1 eV and 1.5 at 8.7 eV.", "Sunlight (AM1.5G) offers 2.3 mA/cm² above the band gap of 2.93 eV, of which a film 500 nm thick on a mirror, with no reflection at its front, absorbs 1.0 by direct transitions. With only the radiative loss of a perfect absorber with that gap, a film's efficiency would be 2.5%."]}, "run_times": {"this_property": ["HSE06 single point with band energies (38 atoms, 16 k-points, bands at 2 k-points, spin-polarised): 67 s on 32 vCPUs (AMD EPYC).", "r²SCAN+U single point with independent-particle optics (38 atoms, 75 k-points, 314 bands, k·p interpolation between the k-points, spin-polarised): 2.1 min on 16 vCPUs (AMD EPYC).", "r²SCAN+U single point with independent-particle optics (38 atoms, 75 k-points, 1 k-point for the optics, 85 empty bands, spin-polarised): 1.8 min on 16 vCPUs (AMD EPYC).", "Together these used 98 vCPU-minutes."]}}